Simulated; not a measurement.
{"formula": "BaMgTe2O7", "space_group": "Ama2", "property": "Seebeck coefficient against doping and temperature", "of": {"carriers": "electrons"}, "method": {"name": "Boltzmann equation at a constant relaxation time, on HSE06's bands with spin–orbit coupling, as our own script fitted them to its levels and r²SCAN's", "program": "The DFT code and BoltzTraP2 26.3.1"}, "notes": ["BoltzTraP2 interpolated the bands from 106 k-points that symmetry leaves distinct, and misses further points near the edges by about 2 meV.", "Each mass is that of one parabolic band with as many electrons and the same conductivity or Seebeck coefficient.", "While one sign of carrier conducts, the coefficient depends on how the relaxation time changes with energy, and not on its length. The second set of values has scattering in proportion to the density of states, which in doped crystals missed measurements by more, nearly always falling short, and sometimes had the wrong sign.", "The highest power factor is sought among the dopings of 10¹⁷ to 10²¹ per cm³ that give the coefficient the carriers' own sign, and leave the Fermi level within 0.5 eV of the gap.", "Doping only moves the Fermi level in the static crystal's bands, which is crude at 10²¹ per cm³. Phonon drag and polarons are left out, and whether the crystal can be so doped or so heated isn't calculated.", "The remaining notes are on the crystal's structure and ground state.", "The gap in r²SCAN is typically 20 to 30% too narrow, by our tests."], "caution": "Some of these results are doubtful; see the notes after them.", "structure": {"cell": {"a": 5.579, "b": 15.279, "c": 7.324}, "sites": [["Ba", "4b", 0.25, 0.2088, 0], ["Mg", "4b", 0.25, 0.1175, 0.4856], ["Te", "4b", 0.25, 0.4221, 0.7383], ["Te", "4b", 0.25, 0.4263, 0.2553], ["O", "4a", 0, 0, 0.125], ["O", "4b", 0.25, 0.364, 0.4975], ["O", "4b", 0.25, 0.4857, 0.9641], ["O", "8c", 0.0057, 0.1439, 0.6879], ["O", "8c", 0.0061, 0.3444, 0.8089]], "relaxed_in": "r²SCAN", "starting_structure": "a measured one from the Crystallography Open Database"}, "values": {"net_doping_per_cm3": [1e+18, 1e+19, 1e+20, 1e+21], "seebeck_coefficient_microvolt_per_K": {"300 K": [-568, -370, -174, -32], "600 K": [-632, -434, -237, -59], "900 K": [-668, -470, -272, -81]}, "seebeck_coefficient_with_scattering_by_density_of_states_microvolt_per_K": {"300 K": [-554, -356, -162, -33], "600 K": [-618, -420, -223, -61], "900 K": [-658, -460, -262, -85]}, "seebeck_coefficient_by_axis_microvolt_per_K": {"a": {"300 K": [-570, -372, -177, -36], "600 K": [-637, -439, -242, -67], "900 K": [-675, -477, -279, -90]}, "b": {"300 K": [-582, -384, -193, -39], "600 K": [-661, -463, -266, -60], "900 K": [-688, -490, -290, -70]}, "c": {"300 K": [-561, -363, -165, -11], "600 K": [-614, -415, -216, -27], "900 K": [-640, -442, -243, -42]}}, "conductivity_over_relaxation_time_1e18_per_ohm_m_s": {"300 K": [0.029, 0.29, 2.9, 25], "600 K": [0.028, 0.28, 2.8, 24], "900 K": [0.027, 0.26, 2.6, 23]}, "conductivity_over_relaxation_time_by_axis_1e18_per_ohm_m_s": {"a": {"300 K": [0.06, 0.6, 6.0, 56], "600 K": [0.059, 0.59, 5.8, 56], "900 K": [0.058, 0.57, 5.7, 55]}, "b": {"300 K": [0.003, 0.03, 0.3, 4.7], "600 K": [0.0034, 0.034, 0.35, 4.3], "900 K": [0.0037, 0.037, 0.37, 3.8]}, "c": {"300 K": [0.025, 0.25, 2.4, 13], "600 K": [0.021, 0.21, 2.1, 13], "900 K": [0.018, 0.18, 1.8, 11]}}, "fermi_level_above_the_conduction_band_bottom_eV": {"300 K": [-0.11, -0.05, 0.02, 0.22], "600 K": [-0.27, -0.15, -0.02, 0.22], "900 K": [-0.44, -0.27, -0.08, 0.22]}, "conductivity_mass_in_electron_masses": {"300 K": [0.96, 0.97, 0.98, 1.1], "600 K": [1.0, 1.0, 1.0, 1.2], "900 K": [1.1, 1.1, 1.1, 1.2]}, "seebeck_mass_in_electron_masses": {"300 K": [1.8, 1.8, 1.6, 1.1], "600 K": [1.5, 1.5, 1.4, 1.0], "900 K": [1.3, 1.3, 1.3, 0.94]}, "highest_power_factor_over_relaxation_time_1e10_W_per_m_K2_s": {"300 K": 8.8, "600 K": 17, "900 K": 24}, "doping_at_that_power_factor_per_cm3": {"300 K": 1e+20, "600 K": 2e+20, "900 K": 3e+20}, "seebeck_coefficient_at_that_power_factor_microvolt_per_K": {"300 K": -164, "600 K": -170, "900 K": -174}, "gap_of_these_bands_eV": 3.81}, "ground_state": {"method": "r²SCAN", "program": "dft", "energy_above_hull_meV_per_atom": 0, "magnetic_order": "none"}, "notes_on_the_results": {"notes": ["The bands are r²SCAN's, corrected by a fit to HSE06's own levels at 62 k-points. Near the edges the fit misses a point that is left out of it by about 19 meV, on average.", "The bands have a gap of 3.81 eV, against a gap of 2.75 eV in r²SCAN with spin–orbit coupling.", "Within 0.3 eV of their bottom, the conduction bands have minima at the zone-boundary point k = (0, 0.5, 0.5) (one valley). Here k is in the reciprocal axes of the conventional cell. Near the valence band's top the fit misses one of HSE06's own levels by 75 meV. Valleys with a barrier of under 15 meV between them count as one.", "The values without an axis are for grains of all orientations side by side. It can conduct under 5% as well along b as it does at best, so the coefficient there is of little use."], "on_the_method": {"known_error": "In our only tests with gaps over 1 eV in r²SCAN, on three oxides and TiCoSb, whose gaps reach 2.2 eV, it fell short of all 14 measured coefficients, typically by a third."}}, "run_times": {"this_property": ["r²SCAN+SOC single point with band energies, 6 runs (22 atoms, 36 k-points): from 25 s (bands at 4 k-points) to 1.7 min (bands at 80 k-points) on 16 vCPUs (AMD EPYC), summing to 4.9 min.", "Gaussian-process model of a hybrid's correction to the bands, 5 runs: 1 to 3 s each on 4 vCPUs (Intel Xeon), summing to 9 s.", "HSE06+SOC single point with band energies, 9 runs (22 atoms, 3×3×3 k-mesh, bands at 6 k-points, light settings): 2.9 to 4.0 min each on 32 vCPUs (AMD EPYC), summing to 30 min.", "BoltzTraP2, band interpolation and Boltzmann transport (22 atoms, 32 bands, 106 irreducible k-points): 6 s on 4 vCPUs (Intel Xeon).", "BoltzTraP2, band interpolation and search for valleys (22 atoms, 32 bands, 106 irreducible k-points): 2 s on 4 vCPUs (Intel Xeon).", "Together these used 17 vCPU-hours."]}}